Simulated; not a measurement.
{"formula": "ZrV2Al5", "space_group": "I4/mmm", "property": "magnetic moments under pressure", "method": {"name": "r²SCAN, from cells of slightly less and more volume with the shape and atoms relaxed, at 0 K", "program": "dft", "known_error": "In our tests of r²SCAN on three strongly magnetic metals, the net moment's fall with pressure was within 12% of the measured one in two of them, but three times too small in YFe₂, and in 29 crystals whose d ln m/d ln V was 1 or more, another meta-GGA found no magnetic order in half, and typically differed by a factor of two in the rest."}, "caution": "The crystal's structure or ground state is in some doubt; see the notes after the results.", "values": {"log_moment_slope_with_log_volume": 13.9, "hydrostatic_bulk_modulus_GPa": 102}, "structure": {"cell": {"a": 3.931, "c": 16.265}, "sites": [["Zr", "2a", 0, 0, 0], ["V", "4e", 0, 0, 0.2458], ["Al", "2b", 0, 0, 0.5], ["Al", "8g", 0, 0.5, 0.1336]], "relaxed_in": "r²SCAN", "starting_structure": "a calculated one from the Alexandria database"}, "ground_state": {"method": "r²SCAN", "program": "dft", "energy_above_hull_meV_per_atom": 51, "magnetic_order": "antiferromagnetic"}, "notes_on_the_results": {"notes": ["With 2% less and more volume (steps of 0.02 in ln V), and the shape and atoms relaxed, in the same magnetic order, the pressure changes by +2.08 and −1.99 GPa, which is a bulk modulus of 102 GPa. Each 1% of volume changes a by 0.33% and c by 0.35%.", "The integral of the spin density's size, which is 0.32 μB per atom, changes by −33.76% when squeezed and by +21.65% when stretched, so d ln m/d ln V is 13.85.", "The remaining notes are on the crystal's structure and ground state.", "Only some starts reach its moments, and DFT often gives such a metal moments that the real one lacks, so this one's may not be real."]}, "run_times": {"this_property": ["r²SCAN relaxation in a fixed cell, 6 runs (8 atoms, 675 k-points, spin-polarised): from 9 s (1 step) to 38 s (4 steps) on 16 vCPUs, summing to 2.3 min."]}}